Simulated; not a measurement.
{"formula": "Sc2VO5", "space_group": "Pna2_1", "property": "band gap and magnetic moments under pressure", "method": {"name": "r²SCAN+U (U = 1 eV on V), from cells of slightly less and more volume with the shape and atoms relaxed, at 0 K", "program": "dft", "known_error": "In our tests of r²SCAN on nine mostly stiff crystals without moments, the gap's dE/d ln V was on average 1.0 eV from the measured one and its dE/dP 7 meV per GPa, though a soft crystal's error per GPa can be many times that, and those tests say nothing of a magnet's slopes."}, "notes": ["The remaining notes are on the crystal's structure and ground state.", "r²SCAN+U can choose the wrong magnetic order, or give one to a crystal that really has none.", "A U can give moments to a compound with one d electron that really has none, as it does the metal SrVO₃, and VO₂, whose ions really pair.", "With a U, an order of the d orbitals can distort a crystal far more than it really does."], "caution": "Some of these results are doubtful; see the notes after them.", "structure": {"cell": {"a": 7.054, "b": 14.578, "c": 3.425}, "sites": [["Sc", "4a", 0.0763, 0.0923, 0], ["Sc", "4a", 0.1493, 0.7333, 0.002], ["V", "4a", 0.1242, 0.4265, 0.0249], ["O", "4a", 0.0767, 0.4545, 0.5065], ["O", "4a", 0.0828, 0.1839, 0.4992], ["O", "4a", 0.1115, 0.6523, 0.5008], ["O", "4a", 0.1462, 0.0051, 0.5019], ["O", "4a", 0.2116, 0.8309, 0.4975]], "relaxed_in": "r²SCAN+U (U = 1 eV on V)", "starting_structure": "a calculated one from the Alexandria database"}, "values": {"gap_slope_with_pressure_meV_per_GPa": -11.4, "gap_slope_with_log_volume_eV": 2.05, "least_direct_gap_slope_with_log_volume_eV": 0.88, "log_moment_slope_with_log_volume": 0.38, "hydrostatic_bulk_modulus_GPa": 181}, "ground_state": {"method": "r²SCAN+U", "program": "dft", "energy_above_hull_meV_per_atom": 32, "band_gap_eV": 0.85, "magnetic_order": "ferromagnetic", "kind_of_order_is_decided_in_this_method": false}, "notes_on_the_results": {"notes": ["With 2% less and more volume (steps of 0.02 in ln V), and the shape and atoms relaxed, in the same magnetic order, the pressure changes by +3.83 and −3.40 GPa, which is a bulk modulus of 181 GPa. Each 1% of volume changes a by 0.44%, b by 0.44% and c by 0.12%.", "The r²SCAN+U gap changes by −39 meV when squeezed and by +43 meV when stretched, so dE/d ln V is 2.05 eV and dE/dP is −11.4 meV per GPa.", "The least direct gap changes by −15 meV when squeezed and by +20 meV when stretched, so its dE/d ln V is 0.88 eV and its dE/dP is −4.9 meV per GPa.", "The integral of the spin density's size, which is 0.15 μB per atom, changes by −0.75% when squeezed and by +0.78% when stretched, so d ln m/d ln V is 0.38. The net moment doesn't change.", "A slope of under 1 eV in the volume is within the method's error, so even its sign is unsure.", "The remaining notes are on the crystal's structure and ground state.", "The crystal's relaxation began in space group Pnma with 32 atoms in the primitive cell, and didn't keep that symmetry.", "Another structure of this formula, one from the Materials Project in space group C2, lies 29 meV per atom below the crystal.", "The magnetic order is undecided, since the lowest states are too close to rank with confidence."]}, "run_times": {"this_property": ["r²SCAN+U relaxation in a fixed cell, 6 runs (32 atoms, 108 k-points, spin-polarised): from 48 s (1 step) to 2.2 min (6 steps) on 16 vCPUs, summing to 11 min.", "r²SCAN+U single point with band energies, 3 runs (32 atoms, 108 k-points, spin-polarised): from 51 s to 63 s (both of those: bands at 48 k-points) on 16 vCPUs (AMD EPYC), summing to 2.9 min.", "Together these used 3.6 vCPU-hours."]}}